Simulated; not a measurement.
{"material": "amorphous Ti₄₆Ge₃₃Ta₂₁ oxide", "family": "optical oxide films and glasses", "design": {"base": "Ti", "second": "Ge", "second_percent": 33, "third": "Ta", "third_percent": 21, "fourth": null, "fourth_percent": 0}, "nominal_atomic_percent": {"Ge": 10.63, "O": 67.79, "Ta": 6.76, "Ti": 14.81}, "method": "One cell of this glass, which learned potentials quenched from the melt and DFT then relaxed. One cell's values scatter about the glass's. Springs kept the hot anions from pairing. So fast a quench leaves more disorder than a real glass has, and the composition may really crystallise or unmix. VASP then calculated the cells in r²SCAN+rVV10 at one k-point, without spin. A cell counts as relaxed if no force is over 0.15 eV/Å. A learned potential proposes how the ions follow a strain or a field, and directions in which it slides are pinned. That can leave one cell's modulus a fifth too high. The moduli are Voigt's averages, an upper bound. Neighbours are counted within 1.32 times the cation's usual distance to its three nearest anions, and their means are over the cations. The mean bond length averages each kind of bond's median. The formation energy is from the elements' crystals and molecules, whose runs had their own cutoff and k-meshes, with no correction. The electrons' responses are plain r²SCAN's. The spectrum is of independent electrons on a finer mesh, with the empty bands raised by HSE06's shift. Tauc's line is fitted where α is 30,000 to 200,000 per cm, and no gap is given where it ends well below the cells' lowest transitions. The index is at 633 nm, from ε∞ in a finite field, with that spectrum's dispersion.", "check_against_measurements": {"summary": "Against measurements on dense films and bulk glasses of oxides and oxynitrides, this method's mean error, and its root-mean-square error in a change, were: density 1% low and 5% (45 cases); Young's modulus 18% low and 21% (29 cases); index 1% high and 3% (34 cases); dielectric constant κ 3% low and 37% (76 cases); Tauc gap 13% low and 23% (31 cases, and 1 with no value). Over amorphous materials of all sorts, they were 1% high and 2% for 50 bond lengths, and 1% high and 13% for 53 coordination numbers. No formation energy or thermal conductivity was compared.", "properties": {"density": {"bar": "met", "least_change_taken_as_resolved": "12%"}, "Young's modulus": {"bar": "missed, with an error in a change of 21% (23% among films), against a bar of 11% and 64% for predicting no change", "least_change_taken_as_resolved": "26%"}, "refractive index": {"bar": "missed, with an error in a change of 4.1% among films, against a bar of 3.5% and 19% for predicting no change", "least_change_taken_as_resolved": "7%"}, "dielectric constant κ": {"bar": "missed, with an error in a change of 37% (45% among films), against a bar of 15% and 90% for predicting no change", "least_change_taken_as_resolved": "57%"}, "Tauc gap": {"bar": "missed, with an error in a change of 23%, against a bar of 9% and 39% for predicting no change", "least_change_taken_as_resolved": "26%"}, "mean bond length": {"bar": "missed, with an error in a change of 2.7% among films, against a bar of 2% and 22% for predicting no change", "least_change_taken_as_resolved": "4%"}, "mean coordination number": {"bar": "missed, with an error in a change of 13% (15% among films), against a bar of 10% and 69% for predicting no change", "least_change_taken_as_resolved": "17%"}}}, "atoms_in_the_cell": {"Ge": 11, "O": 67, "Ta": 6, "Ti": 15}, "density_g_per_cm3": 4.745, "youngs_modulus_gpa": 97.661, "mean_coordination": 5.125, "mean_bond_length_angstrom": 1.891, "formation_energy_ev_per_atom": -2.708, "static_dielectric_constant": 15.381, "refractive_index": 2.067, "tauc_gap_ev": 4.457, "bulk_modulus_gpa": 76.29, "shear_modulus_gpa": 37.952, "electronic_dielectric_constant": 4.087, "hse06_gap_between_levels_at_gamma_ev": 4.502, "failures": [], "structure_from_the_learned_potential": {"cubic_cell_side_angstrom": 10.892, "positions_angstrom": {"Ge": [[0.163, 3.837, 8.168], [7.213, 8.032, 2.255], [3.726, 10.593, 6.216], [8.758, 5.089, 4.361], [1.729, 2.326, 2.563], [4.373, 8.827, 0.818], [6.809, 1.756, 9.503], [2.426, 5.151, 1.398], [2.971, 7.226, 3.445], [7.998, 5.465, 8.982], [10.313, 2.425, 4.678]], "O": [[3.602, 10.155, 0.023], [6.649, 8.379, 4.049], [1.463, 7.353, 4.291], [1.02, 6.095, 0.927], [5.67, 9.278, 1.918], [2.883, 1.236, 6.345], [8.755, 7.341, 2.825], [7.99, 7.2, 8.638], [2.003, 0.862, 1.709], [8.333, 5.407, 10.786], [3.082, 2.111, 10.217], [8.509, 9.67, 6.475], [10.098, 7.488, 10.461], [5.886, 0.879, 2.653], [2.48, 6.45, 7.001], [10.099, 4.008, 0.876], [1.956, 7.704, 9.687], [0.097, 2.666, 3.088], [1.816, 0.321, 8.773], [0.245, 10.811, 6.552], [8.238, 4.594, 2.766], [4.276, 7.25, 4.606], [6.827, 9.303, 8.981], [1.961, 3.509, 1.291], [9.828, 9.934, 8.81], [4.571, 3.561, 6.116], [10.033, 9.053, 4.686], [0.991, 4.505, 9.712], [0.34, 8.394, 2.123], [6.844, 10.849, 5.202], [5.118, 10.849, 7.245], [9.06, 3.551, 5.13], [8.196, 1.945, 1.803], [0.887, 9.88, 0.01], [4.143, 8.201, 8.318], [6.171, 0.867, 10.849], [2.913, 2.505, 3.834], [8.325, 2.49, 10.131], [0.803, 2.427, 5.722], [6.313, 4.05, 0.747], [0.036, 4.921, 6.815], [6.117, 6.582, 1.935], [2.614, 9.362, 6.641], [5.114, 7.655, 10.629], [10.24, 6.022, 4.519], [7.626, 0.825, 8.233], [9.447, 0.918, 4.582], [3.698, 5.146, 0.189], [5.512, 6.197, 7.076], [3.864, 4.68, 8.578], [3.173, 5.581, 2.878], [6.229, 8.462, 6.692], [0.145, 1.339, 10.597], [1.898, 3.125, 7.9], [6.091, 5.751, 9.495], [5.59, 2.719, 8.771], [8.59, 10.658, 10.833], [2.078, 4.72, 5.184], [0.397, 7.866, 7.108], [9.706, 4.841, 8.966], [7.376, 4.406, 7.724], [10.435, 2.147, 8.147], [7.878, 10.061, 2.792], [3.077, 8.092, 1.848], [4.215, 10.297, 4.552], [7.717, 8.304, 0.548], [7.328, 5.867, 5.038]], "Ta": [[0.826, 8.083, 0.283], [5.414, 4.249, 7.623], [8.186, 3.718, 1.127], [5.82, 7.631, 8.628], [2.12, 0.478, 10.704], [5.981, 7.144, 5.378]], "Ti": [[6.856, 10.378, 7.206], [2.76, 3.112, 5.52], [2.292, 7.985, 7.853], [7.246, 0.485, 1.419], [10.406, 7.724, 3.547], [1.058, 6.073, 5.908], [5.539, 5.685, 0.456], [5.814, 10.366, 3.71], [8.484, 8.919, 9.991], [2.736, 3.734, 9.583], [10.251, 9.374, 7.066], [10.369, 5.367, 10.698], [9.647, 0.962, 9.683], [8.606, 10.286, 4.579], [1.212, 1.22, 7.345]]}}, "structure_relaxed_by_dft": {"cubic_cell_side_angstrom": 10.874, "positions_angstrom": {"Ge": [[0.17, 3.842, 8.15], [7.202, 8.031, 2.263], [3.702, 10.574, 6.217], [8.748, 5.083, 4.351], [1.723, 2.313, 2.556], [4.356, 8.807, 0.812], [6.797, 1.745, 9.494], [2.424, 5.142, 1.402], [2.962, 7.222, 3.439], [7.987, 5.459, 8.965], [10.282, 2.41, 4.665]], "O": [[3.595, 10.133, 0.003], [6.659, 8.392, 4.066], [1.457, 7.355, 4.294], [1.01, 6.091, 0.953], [5.633, 9.237, 1.945], [2.867, 1.241, 6.343], [8.74, 7.313, 2.825], [7.982, 7.202, 8.622], [2.015, 0.847, 1.705], [8.335, 5.401, 10.774], [3.089, 2.118, 10.192], [8.483, 9.663, 6.466], [10.083, 7.487, 10.451], [5.889, 0.865, 2.649], [2.482, 6.433, 6.997], [10.099, 3.994, 0.872], [1.965, 7.671, 9.691], [0.082, 2.639, 3.068], [1.814, 0.321, 8.748], [0.245, 10.784, 6.525], [8.227, 4.588, 2.754], [4.274, 7.27, 4.588], [6.818, 9.304, 8.972], [1.949, 3.501, 1.286], [9.811, 9.925, 8.789], [4.562, 3.552, 6.1], [9.999, 9.019, 4.707], [0.997, 4.524, 9.695], [0.332, 8.421, 2.131], [6.813, 10.828, 5.195], [5.096, 10.826, 7.246], [9.029, 3.536, 5.122], [8.205, 1.93, 1.822], [0.876, 9.873, 10.866], [4.13, 8.197, 8.306], [6.166, 0.844, 10.838], [2.916, 2.509, 3.819], [8.318, 2.489, 10.124], [0.797, 2.425, 5.705], [6.317, 4.041, 0.725], [0.018, 4.919, 6.792], [6.111, 6.569, 1.94], [2.586, 9.337, 6.627], [5.115, 7.64, 10.61], [10.249, 5.995, 4.487], [7.625, 0.831, 8.216], [9.414, 0.899, 4.574], [3.704, 5.137, 0.196], [5.505, 6.196, 7.074], [3.864, 4.694, 8.568], [3.171, 5.569, 2.886], [6.224, 8.458, 6.694], [0.165, 1.359, 10.585], [1.895, 3.126, 7.877], [6.094, 5.74, 9.477], [5.574, 2.708, 8.759], [8.598, 10.649, 10.813], [2.075, 4.72, 5.169], [0.391, 7.844, 7.096], [9.692, 4.826, 8.952], [7.368, 4.392, 7.7], [10.415, 2.145, 8.136], [7.89, 10.022, 2.761], [3.04, 8.069, 1.821], [4.171, 10.298, 4.542], [7.692, 8.299, 0.542], [7.334, 5.872, 5.042]], "Ta": [[0.835, 8.081, 0.298], [5.41, 4.237, 7.607], [8.182, 3.699, 1.12], [5.812, 7.625, 8.624], [2.117, 0.488, 10.677], [5.975, 7.136, 5.38]], "Ti": [[6.839, 10.366, 7.194], [2.759, 3.111, 5.505], [2.293, 7.965, 7.857], [7.26, 0.478, 1.417], [10.386, 7.714, 3.54], [1.06, 6.065, 5.896], [5.539, 5.677, 0.465], [5.768, 10.343, 3.709], [8.48, 8.902, 9.969], [2.743, 3.743, 9.567], [10.234, 9.349, 7.041], [10.359, 5.361, 10.686], [9.647, 0.962, 9.663], [8.573, 10.248, 4.571], [1.195, 1.224, 7.325]]}}, "run_times": ["melt and quench on the learned potential PET-MAD-S 1.6 (with VASP's single points, to correct its pressure), 6 runs (99 to 103 atoms): 8,231 to 14,584 s each on 4 vCPUs (AMD EPYC).", "r²SCAN+rVV10 relaxation in VASP, 6 runs (99 to 103 atoms): 879 to 3,944 s each on 16 vCPUs (AMD EPYC, Intel Xeon).", "r²SCAN response to a field in VASP, 4 runs (99 to 103 atoms): 1,158 to 2,937 s each on 16 vCPUs (AMD EPYC, Intel Xeon).", "r²SCAN response to a field in VASP (again, by damped steps, as the Born charges had missed their sum rule) (99 atoms): 3,376 s on 16 vCPUs (AMD EPYC).", "r²SCAN+rVV10 force constants in VASP, 4 runs (99 to 103 atoms): 1,302 to 1,564 s each on 16 vCPUs (AMD EPYC, Intel Xeon).", "r²SCAN+rVV10 elastic constants in VASP, 6 runs (99 to 103 atoms): 1,672 to 2,894 s each on 16 vCPUs (AMD EPYC, Intel Xeon).", "HSE06 levels in VASP, 4 runs (99 to 103 atoms): 210 to 535 s each on 16 vCPUs (AMD EPYC, Intel Xeon).", "r²SCAN optical spectrum in VASP, 4 runs (99 to 103 atoms): 688 to 1,228 s each on 16 vCPUs (AMD EPYC, Intel Xeon)."]}